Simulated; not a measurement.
{"formula": "C4H4CaO6", "space_group": "C2/c", "property": "orbital make-up of the electronic states", "method": {"name": "r²SCAN+rVV10, with Löwdin's projections of the states", "program": "our DFT code", "known_error": "In our tests on 61 crystals, our DFT code and VASP agreed within 0.05 eV on a centre and 1 point on a share nine times in ten, but another choice of orbitals often changes a share by 10 to 60% of itself, and typically moves a centre by 0.1 eV, or by 0.3 for an early metal's d and 0.7 for a metal's p."}, "notes": ["Our DFT code projects the states on free atoms' orbitals, made orthogonal by Löwdin's method, and our own script averages over energy, so counts and shares are approximate.", "A shell's centre is the mean energy of the middle 80% of its filled states, over all its element's atoms, and its marks are the means around their 10% and 90% points. Its count includes its share of the bonds, so a formally empty shell has one too.", "Energies are from the valence-band top, and states are counted down to −12 eV. A shell may have gaps between its marks, so its centre is a mean and needn't be a level. Weight in a distant band can pull a mark far out, and the centre too.", "The shares of the highest filled and the lowest empty state are means over any states that are degenerate with them. Those within 0.3 eV can differ, since a flatter band nearby can outweigh that state.", "The rest of the states lies in shells that aren't named, such as most elements' outer s, or in no orbital, as between the atoms. Most metals' empty p shells aren't projected on, so their neighbours' counts and shares take in part of that weight.", "The empty d shell of Ca is projected on for the shares, and not for the counts.", "The d shell of Ca is wide enough to take in part of the neighbours' states, so its weight in the filled states can be too high.", "The remaining notes are on the crystal's structure and ground state.", "The gap in r²SCAN+rVV10 is typically 20 to 30% too narrow, by our tests."], "caution": "Some of these results are doubtful; see the notes after them.", "values": {"filled_shells": {"H 1s": {"electrons_per_atom": 0.5, "centre_eV": -5.93, "lower_mark_eV": -10.1, "upper_mark_eV": -2.0}, "C 2p": {"electrons_per_atom": 2.2, "centre_eV": -5.77, "lower_mark_eV": -9.4, "upper_mark_eV": -1.6}, "O 2p": {"electrons_per_atom": 4.8, "centre_eV": -3.27, "lower_mark_eV": -7.5, "upper_mark_eV": -0.6}}, "shares_within_0.3_eV_of_the_valence_band_top_percent": {"O 2p": 75, "C 2p": 19, "H 1s": 1, "Ca 3d": 1, "the rest": 4}, "shares_within_0.3_eV_of_the_conduction_band_bottom_percent": {"C 2p": 53, "O 2p": 30, "H 1s": 5, "Ca 3d": 4, "the rest": 7}, "shares_of_the_highest_filled_state_percent": {"O 2p": 76, "C 2p": 19, "H 1s": 2, "the rest": 3}, "shares_of_the_lowest_empty_state_percent": {"C 2p": 57, "O 2p": 31, "H 1s": 4, "Ca 3d": 1, "the rest": 8}}, "structure": {"cell": {"a": 17.462, "b": 7.839, "c": 9.404, "beta": 121.6}, "sites": [["Ca", "8f", 0.1249, 0.2308, 0.2989], ["H", "8f", 0.0745, 0.4044, 0.8511], ["H", "8f", 0.1313, 0.1044, 0.9347], ["H", "8f", 0.1549, 0.4186, 0.6509], ["H", "8f", 0.2298, 0.2237, 0.8866], ["C", "8f", 0.0262, 0.305, 0.5317], ["C", "8f", 0.1146, 0.351, 0.6906], ["C", "8f", 0.1656, 0.1863, 0.7763], ["C", "8f", 0.1886, 0.088, 0.6638], ["O", "8f", 0.0329, 0.2305, 0.419], ["O", "8f", 0.0482, 0.3393, 0.9859], ["O", "8f", 0.1048, 0.4605, 0.7988], ["O", "8f", 0.1152, 0.0805, 0.8193], ["O", "8f", 0.1695, 0.0676, 0.1419], ["O", "8f", 0.2261, 0.1683, 0.5999]], "relaxed_in": "r²SCAN+rVV10", "starting_structure": "a measured one from the Crystallography Open Database"}, "ground_state": {"method": "r²SCAN+rVV10", "program": "our DFT code", "energy_above_hull_meV_per_atom": 133, "magnetic_order": "none"}, "notes_on_the_results": {"notes": ["What a shell has below the lowest energy that is counted, as in the 2s bands of N, O and F, is left out, so its count can be short. That limit may run through a band here, so the marks and centres of H 1s may depend on it."]}, "run_times": {"this_property": ["Our DFT code, r²SCAN+rVV10 single point with density of states, 2 runs (60 atoms, 48 k-points, 448-point k-mesh for the density of states): 1.7 to 2.0 min each on 16 vCPUs (AMD EPYC).", "Of these, the runs added for the analysis of the shells (methods run: r²SCAN+rVV10) used 28 vCPU-minutes.", "Of these, the runs added for the analysis of the band edges (methods run: r²SCAN+rVV10) used 33 vCPU-minutes.", "A calculation may also rest on runs that weren't added for it."]}}